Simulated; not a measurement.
{"formula": "NbNiCu", "space_group": "P-6m2", "property": "optical response and colour of a metal", "method": {"name": "r²SCAN", "program": "dft", "known_error": "In our tests on 21 metals, its reflectance near 633 nm missed the measured one by 4 percentage points in the median, but by 19 to 28 in copper, TiN and AuAl₂, and in an earlier test by 38 in VN."}, "notes": ["The spectrum is that of independent particles, without local fields or spin–orbit coupling. The free electrons' damping isn't calculated, but taken as 0.1 eV. The transitions between bands are smeared by 0.1 eV, and their lifetimes, which would smooth peaks and dips, are left out.", "A reflectance is a flat surface's at normal incidence, and the colour is that of its mirror reflection in daylight. They and ε are means over polarisations. The film is free-standing and has that mean ε, and the sunlight is AM1.5G. The sphere is far smaller than the wavelength, and a value for a range is a mean over photon energy. The dip is the lowest clear local minimum from 390 to 750 nm, and its place is only rough.", "r²SCAN puts the filled d bands of Cu too high, so any transitions from them begin too low, in a true metal by some tenths of an eV.", "The lowest plasmon is taken as the first energy at which ε₁ rises through zero with an ε₂ under 2, or under 5 if that zero is sharp. The strongest peak of energy loss can lie far higher. Over 8 eV ε₁ often grazes zero, so the plasmon can be many eV wide, and another zero could have counted. Its energy hasn't been tested against measurement."], "structure": {"cell": {"a": 4.174, "c": 2.612}, "sites": [["Nb", "1a", 0, 0, 0], ["Ni", "1d", "1/3", "2/3", 0.5], ["Cu", "1f", "2/3", "1/3", 0.5]], "relaxed_in": "r²SCAN", "starting_structure": "a calculated one from the Alexandria database"}, "values": {"unscreened_plasma_energy_of_free_electrons_eV": 5.84, "least_unscreened_plasma_energy_over_polarisations_eV": 5.42, "polarisation_of_plasmon_and_onset": "along c", "lowest_plasmon_eV": 15.24, "interband_onset_eV": null, "reflectance_percent": {"450 nm": 65, "550 nm": 60, "633 nm": 54, "650 nm": 54}, "permittivity_at_633_nm": {"ε1": 7.2, "ε2": 26}, "dip_in_reflectance": {"wavelength_nm": 640, "reflectance_percent": 54}, "interband_ε2": {"0.5 eV": 32, "0.75 eV": 22, "1 eV": 21, "1.25 eV": 31, "1.5 eV": 35, "2 eV": 26, "3 eV": 19, "5 eV": 8.7}, "colour_CIELAB": {"L*": 81, "a*": -3, "b*": -5, "C*": 6}, "sunlight_absorbed_by_an_opaque_piece_percent": 38, "daylight_through_a_10_nm_film_percent": 13, "width_of_hyperbolic_range_eV": 0.0, "absorption_of_a_small_sphere_in_water_um2_per_um3": {"400 to 700 nm": 9.3, "700 to 1350 nm": 4.4}, "mean_interband_ε2_from_800_to_2500_nm": 27}, "ground_state": {"method": "r²SCAN", "program": "dft", "energy_above_hull_meV_per_atom": 50, "magnetic_order": "none"}, "notes_on_the_results": {"notes": ["The free electrons' plasma energy is 5.84 eV (5.4 across c and 6.6 along c). The plasmon is given for light polarised along c, where the crystal conducts best. That polarisation's ε₁ first rises through zero at 1.87 eV, but with an ε₂ of 21 that is too damped to count as a plasmon. The lowest zero that is sharp, or has little loss, is the plasmon at 15.24 eV.", "Up to 8 eV, the mean ε₂ of the transitions between bands has local peaks of 35 at 1.4 eV and 36 at 2.4 eV. For light polarised along c, the ε₂ of the transitions between bands is already over 1 at 0.3 eV, the lowest energy that is looked at, so no onset is given. A clear window, in which it stays under 1 just above the plasmon, is looked for only where the plasmon lies under 5 eV.", "At 633 nm, depending on the polarisation, it reflects 56% across c and 50% along c, a contrast of 5 points by the unrounded values.", "The absorption of a small sphere of it in water has no strong, clear peak between 0.5 and 5 eV, but rises to 64 μm² per μm³ by 5 eV. The sphere's plasmon needs ε₁ near −3.5 and a small ε₂.", "From 0.98 eV to 1.87 eV, ε₁ is negative for one polarisation and positive for another, and that is the widest of several such stretches. But to count as hyperbolic it has to be larger in size than ε₂ in both, and no such range is 0.05 eV wide. Within that stretch it comes nearest at 1.77 eV, where ε is 7.9 + 26i across c and −7.4 + 24i along c."]}, "run_times": {"this_property": ["r²SCAN single point with independent-particle optics (3 atoms, 2,057 k-points, 50 bands, k·p interpolation between the k-points): 39 s on 4 vCPUs (AMD EPYC)."]}}